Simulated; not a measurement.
{"formula": "Li3HfV2Se6", "space_group": "C2/m", "property": "band gap", "method": {"name": "HSE06, without phonons or spin–orbit coupling, but for the values that name the coupling", "program": "dft", "known_error": "In our tests on 44 magnetic insulators of 3d metals, HSE06 missed the measured gap, mostly an edge of absorption, by 0.7 eV on average, and was usually too wide."}, "notes": ["Whether the gap is direct is judged in the zone of the magnetic cell, which is twice as large as the crystal's primitive cell and folds its bands.", "HSE06 can open a false gap in a magnetic chalcogenide, pnictide or intermetallic compound of V, Cr, Fe, Co or Ni that is really a metal, or make a real gap far too wide: in one of our tests three times the measured one.", "That is with the moments along c, and is only an estimate, since a magnet's band edges may be other states in the two methods.", "The remaining notes are on the crystal's structure and ground state.", "r²SCAN can choose the wrong magnetic order, or give one to a crystal that really has none."], "caution": "The crystal's structure or ground state is in some doubt; see the notes after the results.", "values": {"band_gap_eV": 1.18, "gap_type": "indirect, but nearly direct", "least_direct_gap_eV": 1.2, "band_gap_with_spin_orbit_eV": 1.17}, "structure": {"cell": {"a": 6.429, "b": 11.274, "c": 6.772, "beta": 108.53}, "sites": [["Li", "2a", 0, 0, 0], ["Li", "4g", 0, 0.3382, 0], ["Hf", "2d", 0, 0.5, 0.5], ["V", "4h", 0, 0.1729, 0.5], ["Se", "4i", 0.2366, 0, 0.7319], ["Se", "8j", 0.2499, 0.3318, 0.7391]], "relaxed_in": "r²SCAN", "starting_structure": "a calculated one from the Alexandria database"}, "ground_state": {"method": "r²SCAN", "program": "dft", "energy_above_hull_meV_per_atom": 1, "band_gap_eV": 0.41, "band_gap_with_spin_orbit_eV": 0.4, "magnetic_order": "antiferromagnetic"}, "notes_on_the_results": {"notes": ["HSE06 was started in more than one way, since it can stay in whichever state of an open shell it begins with.", "The run that is given began from a filling of the orbitals that a search in PBEsol+U had found, with a U on the d or f orbitals in its semilocal first stage alone.", "It ends 0.7 meV per atom below the state that HSE06 reaches from r²SCAN's moments alone, on the same structure.", "Its orbitals have less symmetry than the structure, which wasn't relaxed in that state.", "A distortion would probably widen the gap, and an edge may lie at only some of the k-points that the structure makes equivalent.", "Another state of the electrons lies only 0.7 meV per atom above this one in HSE06, and has a gap of about 1.0 eV, so the result hangs on a very small difference in energy.", "The gap with spin–orbit coupling is HSE06's, less the 0.01 eV that the coupling takes from the gap in r²SCAN on this structure.", "The remaining notes are on the crystal's structure and ground state.", "In its magnetic order, a distortion strains the crystal by up to 0.7% and shifts atoms by up to 0.10 Å, which is averaged out in the structure that is given."]}, "run_times": {"this_property": ["HSE06 single point with band energies, 2 runs (24 atoms, 18 k-points, bands at 6 k-points, spin-polarised): 2.5 to 4.7 min each on 16 vCPUs (Intel Xeon).", "PBEsol+U single point, 2 runs (24 atoms, 8 k-points, spin-polarised): 35 to 37 s each on 4 vCPUs (Intel Xeon).", "PBEsol+U search for the lowest filling of the orbitals (24 atoms, 8 k-points, spin-polarised, light settings): 15 min on 4 vCPUs (Intel Xeon).", "Together these used 3.0 vCPU-hours."]}}